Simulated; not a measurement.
{"formula": "La3CoWO6S3", "space_group": "P6_3/m", "property": "relaxed structure and formation energy", "method": {"name": "r²SCAN", "program": "dft", "known_error": "On oxides and halides in our tests, it missed measured formation enthalpies by 0.07 eV per atom and volumes by 1% on average. Its competing phases and elements may have used any of our builds. Put on one zero, their energies agreed within 0.13 meV per atom in nine of ten, but about one magnetic run in fifty ended in another state."}, "notes": ["A learned potential took the relaxation's first steps, and DFT finished it. No distortion of lower symmetry was looked for, except any that an order of spins or orbitals brings, so the crystal may be unstable against one.", "The values with spin–orbit coupling rest on a further run, with no atom moved. All the others leave it out.", "The hull is built from a list of measured and predicted phases of these elements, in the same method. Most of those were relaxed by a learned potential and then loosely by DFT, which in a few left the potential's cell as it was.", "In our tests the cohesive energies of 22 transition metals missed by 0.4 eV per atom on average, and a compound carries its elements' errors in proportion.", "Our list of phases has no other structure of this formula, so none was compared.", "The gap in r²SCAN is typically 20 to 30% too narrow, by our tests."], "structure": {"cell": {"a": 9.385, "c": 5.539}, "sites": [["La", "6h", 0.4055, 0.09, 0.25], ["Co", "2b", 0, 0, 0], ["W", "2c", "1/3", "2/3", 0.25], ["O", "12i", 0.1626, 0.5265, 0.0259], ["S", "6h", 0.0441, 0.8318, 0.25]], "relaxed_in": "r²SCAN", "before_relaxation": {"source": "a calculated one from the Alexandria database", "space_group": "P6_3/m", "cell": {"a": 9.433, "c": 5.58}, "sites": [["La", "6h", 0.4044, 0.0893, 0.25], ["Co", "2b", 0, 0, 0], ["W", "2c", "1/3", "2/3", 0.25], ["O", "12i", 0.1603, 0.5245, 0.0233], ["S", "6h", 0.044, 0.8322, 0.25]]}}, "values": {"formation_energy_eV_per_atom": -2.687, "energy_above_hull_meV_per_atom": 0, "cohesive_energy_eV_per_atom": 6.29, "band_gap_eV": 1.27, "gap_is_direct": false, "least_direct_gap_eV": 1.35, "density_g_per_cm3": 6.69, "volume_Å3_per_atom": 15.09, "magnetic_order": "none", "formation_energy_with_spin_orbit_eV_per_atom": -2.683, "band_gap_with_spin_orbit_eV": 1.27, "least_direct_gap_with_spin_orbit_eV": 1.33, "dimensions_of_bonding": 3, "is_polar": false, "nearest_neighbours_Å": {"W–O": 1.93, "Co–S": 2.29, "La–O": 2.45}, "neighbours": {"La": "6 O (2 at 2.45, 2 at 2.53 and 2 at 2.70 Å) and 4 S (1 at 2.97, 1 at 3.03 and 2 at 3.22 Å)", "Co": "6 S at 2.29 Å and 2 Co at 2.77 Å [CoS₆ octahedron]", "W": "6 O at 1.93 Å [WO₆ trigonal prism]", "O": "1 W at 1.93 Å and 3 La (1 at 2.45, 1 at 2.53 and 1 at 2.70 Å)", "S": "2 Co at 2.29 Å (74° apart) and 4 La (1 at 2.97, 1 at 3.03 and 2 at 3.22 Å)"}, "shortest_distances_of_other_pairs_Å": {"La–W": 3.65, "La–Co": 3.73}, "lowest_mixture_of_other_formulas": [{"formula": "La2W2O9", "space_group": "P2_1/c", "share_of_atoms": 0.464, "formation_energy_eV_per_atom": -3.036, "structure_is_by_analogy": true}, {"formula": "La2O2S", "space_group": "P-3m1", "share_of_atoms": 0.238, "formation_energy_eV_per_atom": -3.46, "structure_is_from": "the Materials Project"}, {"formula": "Co3S4", "space_group": "Fd-3m", "share_of_atoms": 0.167, "formation_energy_eV_per_atom": -0.541, "structure_is_from": "the Materials Project"}, {"formula": "LaS2", "space_group": "Pnma", "share_of_atoms": 0.071, "formation_energy_eV_per_atom": -2.15, "structure_is_from": "the Materials Project"}, {"formula": "La2OS2", "space_group": "P2_1/c", "share_of_atoms": 0.059, "formation_energy_eV_per_atom": -2.997, "structure_is_from": "the Materials Project"}], "energy_above_that_mixture_meV_per_atom": -31}, "notes_on_the_results": {"notes": ["Through its 6 O and 4 S, La shares faces with 4 La and 2 Co, edges with 4 La and 3 W, and corners with 4 La and 2 Co. Through its 6 S, Co shares faces with 6 La and 2 Co, and corners with 6 La. Through its 6 O, W shares edges with 9 La.", "The formation energy is relative to double hcp La, ferromagnetic fcc Co (lower in r²SCAN than its usual form), bcc W, O₂ molecules and orthorhombic S₈.", "The La₂W₂O₉ in the mixture lies 4 meV per atom below a measured form, which is in space group P-1 (COD 1507758).", "The relaxed crystal is itself among the listed phases, one from the Materials Project, and the Materials Project or the COD lists a sample in its space group.", "No lower state came from starting with parallel or opposed spins.", "The band gap is indirect, from Γ to a point near k = (0.49, 0, 0.26). The least direct gap lies at a point near k = (0.49, 0, 0.22). Here k is in the reciprocal axes of the conventional cell."]}, "run_times": {"relaxation_and_ground_state": ["The learned potential PET-OMat, first guess at the structure, which DFT may not use (28 atoms): 8 s on 4 vCPUs (AMD EPYC).", "r²SCAN single point, 3 runs (28 atoms, 36 k-points): from 13 s (light settings) to 37 s (spin-polarised) on 4 vCPUs (AMD EPYC), summing to 68 s.", "r²SCAN single point, 5 runs: from 8 s (28 atoms, 112 k-points) to 2.9 min (56 atoms, 48 k-points, spin-polarised, light settings) on 16 vCPUs (AMD EPYC), summing to 4.7 min.", "r²SCAN relaxation (28 atoms, 36 k-points, 6 steps): 14 s on 16 vCPUs (AMD EPYC).", "r²SCAN single point with band energies, 3 runs (28 atoms, 36 k-points): from 11 s (bands at 21 k-points) to 15 s (bands at 54 k-points) on 16 vCPUs (AMD EPYC), summing to 40 s.", "r²SCAN+SOC single point with band energies (28 atoms, 36 k-points, bands at 12 k-points): 33 s on 16 vCPUs (AMD EPYC).", "Together these used 1.7 vCPU-hours."]}}